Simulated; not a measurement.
{"formula": "ScInSe2", "space_group": "R3m", "property": "effective masses", "method": {"name": "HSE06 with spin–orbit coupling and without phonons, as the bare bands' conductivity masses, averaged over each edge's carriers at 300 K", "program": "dft"}, "notes": ["Coordinates of k are in the reciprocal axes of the conventional cell."], "caution": "Some of these results are doubtful; see the notes after them.", "structure": {"cell": {"a": 3.869, "c": 23.193}, "sites": [["Sc", "3a", 0, 0, 0], ["In", "3a", 0, 0, 0.168], ["Se", "3a", 0, 0, 0.3999], ["Se", "3a", 0, 0, 0.6007]], "relaxed_in": "r²SCAN+rVV10", "starting_structure": "a calculated one from the Alexandria database"}, "values": {"electron_mass_mₑ": 0.38, "electron_mass_in_the_lightest_direction_mₑ": 0.3, "electron_mass_in_the_heaviest_direction_mₑ": 0.43, "electron_density_of_states_mass_mₑ": 1.2, "effective_density_of_conduction_states_at_300_K_per_cm3": 3.3e+19, "hole_mass_mₑ": 0.22, "hole_mass_in_the_lightest_direction_mₑ": 0.11, "hole_mass_in_the_heaviest_direction_mₑ": 0.44, "hole_density_of_states_mass_mₑ": 0.27, "effective_density_of_valence_states_at_300_K_per_cm3": 3.5e+18}, "ground_state": {"method": "r²SCAN+rVV10", "program": "dft", "energy_above_hull_meV_per_atom": 45, "magnetic_order": "none"}, "notes_on_the_results": {"notes": ["Electrons at 300 K, from the DFT code's levels in HSE06, with spin–orbit coupling. The sums are on a k-mesh of 16,200 points, which is filled where there are carriers. HSE06's levels were found at 183 distinct points, and give a gap of 0.36 eV. The electrons lie in three valleys at the zone-boundary point k = (0, 0.5, 1). Another minimum is 0.15 eV further from the gap, in six valleys near k = (0.31, 0.31, 1.5).", "Over all their valleys, the conductivity mass is 0.43 mₑ in the ab plane and 0.30 along c, with a harmonic mean of 0.38. The density-of-states mass is 1.20 mₑ, and so the complexity factor is 5.7, which is that mass over the conductivity mass's harmonic mean in all three directions, both unrounded, to the power 3/2. Among the calculated states within 0.1 eV of the edge and the valleys within 0.2 eV, the next band lies at least 0.77 eV higher at the same wavevector.", "HSE06 can misplace one valley against another by 0.1 eV. The assured values, the least that are left with any one moved that far, though none beyond 0.2 eV is moved towards the edge, are 1.20 mₑ for the density-of-states mass and 5.7 for the complexity factor. With such a move either way, of the farther valleys too, or with none, the conductivity mass is estimated at 0.30 to 0.39 mₑ in whichever direction is then lightest, and 0.43 to 0.49 in the heaviest.", "Holes at 300 K, from the DFT code's levels in HSE06, with spin–orbit coupling. The sums are on a k-mesh of 27,000 points, which is filled where there are carriers. HSE06's levels were found at 19 distinct points, and give a gap of 0.36 eV. The holes lie in one valley at the zone-boundary point k = (0, 0, 1.5).", "Over all their valleys, the conductivity mass is 0.44 mₑ in the ab plane and 0.11 along c, with a harmonic mean of 0.22. The density-of-states mass is 0.27 mₑ, and so the complexity factor is 1.3, which is that mass over the conductivity mass's harmonic mean in all three directions, both unrounded, to the power 3/2. Among the calculated states within 0.1 eV of the edge, the next band lies at least 1.16 eV lower at the same wavevector.", "The remaining notes are on the crystal's structure and ground state.", "Another structure of this formula, one built by analogy with a form of TlScSe₂, in space group R-3m, lies 10 meV per atom below the crystal.", "In r²SCAN+rVV10, a gap as narrow as this crystal's is often half the real one, or less."], "on_the_method": {"known_error": "We have no test on so narrow a gap, and in our tests on 15 crystals without moments and with gaps over 1 eV, HSE06's electron masses were typically 10% from the measured ones, while holes' are less sure."}}, "run_times": {"this_property": ["HSE06 single point with band energies (4 atoms, 196 k-points, bands at 2 k-points): 33 s on 16 vCPUs (AMD EPYC).", "r²SCAN single point with band energies, 2 runs (4 atoms, 50 k-points, bands at 75 k-points): 6 to 8 s each on 4 vCPUs.", "r²SCAN+SOC single point with band energies, 19 runs (4 atoms, 50 k-points): from 10 s (bands at 2 k-points) to 50 s (bands at 93 k-points) on 4 vCPUs, summing to 8.5 min.", "r²SCAN+SOC single point with band energies (4 atoms, 50 k-points, bands at 110 k-points): 16 s on 16 vCPUs (Intel Xeon).", "HSE06+SOC single point with band energies, 9 runs (4 atoms, 81 k-points): from 77 s (bands at 2 k-points) to 11 min (bands at 30 k-points) on 16 vCPUs, summing to 65 min.", "Together these used 18 vCPU-hours."]}}